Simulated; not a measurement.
{"formula": "Y3C2Sb", "space_group": "P6_3/mmc", "property": "Bader charges", "method": {"name": "r²SCAN, with Bader's analysis of the density", "program": "our DFT code", "known_error": "In our tests on over 100 crystals, our DFT code's and VASP's mean charges of an element differed by 0.01 e in the median, and by about 0.3 e at most, in perchlorates, where our DFT code's match a calculation with all the electrons."}, "notes": ["Sites are numbered by element in the order of the structure's list, and are given only where an element's atoms differ by 0.05 e or more.", "A Bader charge is not an oxidation state: in a salt it's usually smaller, and in an alloy it also counts how the atoms share the space.", "Our own script averages the atoms' charges, and gives any maximum of the density on a bond between two like atoms of a non-metal or metalloid to those atoms.", "Electrons between the atoms, as in an electride, count as an atom's unless the density has a maximum there.", "The values leave out spin–orbit coupling."], "caution": "The crystal's structure or ground state is in some doubt; see the notes after the results.", "values": {"mean_charges_e": {"Y": 1.77, "C": -2.17, "Sb": -0.97}, "charges_of_unlike_sites_e": {"Y1": 1.86, "Y2": 1.72}, "mean_basin_volumes_Å3": {"Y": 15.0, "C": 20.2, "Sb": 36.9}}, "structure": {"cell": {"a": 3.618, "c": 21.595}, "sites": [["Y", "2a", 0, 0, 0], ["Y", "4f", "1/3", "2/3", 0.1292], ["C", "4f", "1/3", "2/3", 0.5729], ["Sb", "2b", 0, 0, 0.25]], "relaxed_in": "r²SCAN", "starting_structure": "a calculated one from the Open Quantum Materials Database"}, "ground_state": {"method": "r²SCAN", "program": "our DFT code", "energy_above_hull_meV_per_atom": 178, "magnetic_order": "ferromagnetic", "kind_of_order_is_decided_in_this_method": false}, "notes_on_the_results": {"notes": ["The remaining notes are on the crystal's structure and ground state.", "The magnetic order is undecided, since a rougher run with opposed spins, which are slight within the atomic spheres, ended near or below parallel spins and wasn't followed up. DFT often gives a metal weak moments that the real one lacks, so this one's may not be real."]}, "run_times": {"this_property": ["Our DFT code, r²SCAN single point with Bader charges (12 atoms, 588 k-points, spin-polarised): 10 s on 16 vCPUs (AMD EPYC)."]}}